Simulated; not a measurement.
{"formula": "CuRuF5", "space_group": "Imm2", "property": "magnetic ground state among collinear orders", "method": {"name": "r²SCAN", "program": "dft", "known_error": "On oxides and halides that come out as metals without a U in our tests, it told rightly whether a magnet has a net moment or is an antiferromagnet in 25 of 44, and gave moments to 32 of 38 that have no magnetic order. Its competing phases and elements may have used any of our builds. Put on one zero, their energies agreed within 0.13 meV per atom in nine of ten, but about one magnetic run in fifty ended in another state."}, "notes": ["The moments are spins alone, and a site's is that within a sphere whose radius is about 0.4 of its atom's shortest bond. That holds only a third to three quarters of a 4d or 5d ion's spin.", "A label such as F1 counts that element's sites, in the structure's order.", "Without a U, r²SCAN can turn an insulating oxide or halide with moments into a metal.", "r²SCAN can give a metal moments that are too large, or that the real one lacks, and can choose the wrong order."], "caution": "Some of these results are doubtful; see the notes after them.", "values": {"magnetic_order": "ferromagnetic", "kind_of_order_is_decided_in_this_method": true, "net_moment_μB_per_formula_unit": 2.0, "magnetisation_T": 0.24, "site_moments_μB": {"Cu": 0.44, "Ru": 0.9, "F1": 0.04, "F2": 0.07, "F3": 0.07}, "spin_polarisation_at_fermi_level_percent": -100, "whole_band_gap_of_the_insulating_spin_eV": 0.98, "list_of_orders": [{"order": "parallel spins", "energy_meV_per_magnetic_atom": 0}, {"order": "spins opposed in 1/4 of the Cu–Ru pairs at 3.65 Å, 1/4 at 3.81 Å and none of the Ru–Ru pairs at 3.93 Å", "energy_meV_per_magnetic_atom": 8.3}, {"order": "spins opposed in half of the Cu–Ru pairs at 3.65 Å, none at 3.81 Å and none of the Ru–Ru pairs at 3.93 Å", "energy_meV_per_magnetic_atom": 8.8}, {"order": "Cu opposed to Ru (spins opposed in all of the Cu–Ru pairs at 3.65 Å, all at 3.81 Å and none of the Ru–Ru pairs at 3.93 Å)", "energy_meV_per_magnetic_atom": 35}, {"order": "spins opposed in half of the Cu–Ru pairs at 3.65 Å, all at 3.81 Å and all of the Ru–Ru pairs at 3.93 Å", "energy_meV_per_magnetic_atom": 52}]}, "structure": {"cell": {"a": 6.435, "b": 7.603, "c": 3.934}, "sites": [["Cu", "2a", 0, 0, 0], ["Ru", "2b", 0, 0.5, 0.0635], ["F", "2b", 0, 0.5, 0.5636], ["F", "4c", 0.199, 0, 0.5611], ["F", "4d", 0, 0.2446, 0.0835]], "relaxed_in": "r²SCAN", "starting_structure": "a calculated one from the Alexandria database"}, "ground_state": {"method": "r²SCAN", "program": "dft", "energy_above_hull_meV_per_atom": 90}, "notes_on_the_results": {"notes": ["By their coarse meshes of k-points, the list's energies can be several meV off.", "The polarisation is averaged over about 0.1 eV, and is negative since it favours the minority spin.", "The pairs that F bridges at over 140° are Cu–F–Ru at 3.81 Å (168°); and Ru–F–Ru at 3.93 Å (180°).", "This is the lowest state found from 12 collinear starts. The list's distances and energies, per Cu or Ru atom, are from rougher runs with fewer k-points, on the structure relaxed from parallel spins. With the two compared states relaxed and with the full k-points, the best other state (spins opposed in none of the Cu–Ru pairs at 3.65 Å, all at 3.81 Å and none of Ru–Ru at 3.93 Å) lies 4.9 meV per Cu or Ru atom higher. The list leaves out further states, from +15.3 up.", "The best other state, which lay at +15.3 meV per Cu or Ru atom in the rougher runs, has relaxed into a structure that differs from the ground state's by a strain of up to 1.0% and shifts of up to 0.23 Å. A start with parallel spins that is relaxed from there reaches no clearly lower form.", "It is a half-metal, with its gap in the majority spin.", "The ground state leaves out spin–orbit coupling, which is strong on Ru, and can change or remove the moments, and with them the order and any gap."]}}